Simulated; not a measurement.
{"formula": "Mg2Rh5PtB2", "space_group": "P4/mbm", "property": "plasma frequency and Fermi velocity", "method": {"name": "r²SCAN", "program": "The DFT code and BoltzTraP2 26.3.1", "known_error": "In our tests on 28 metals, its plasma frequencies missed the measured ones by 13% in the median and were mostly too high, most of all in the magnets Fe and FeSn, at 1.7 and 2.6 times the measured."}, "notes": ["BoltzTraP2 interpolated the bands from 1377 irreducible k-points. The sums over the Fermi surface are at 300 K, without spin–orbit coupling. The plasma frequency is Drude's, unscreened. All electrons are taken to have one mean free path λ, which isn't calculated. Correlations that make electrons heavier are left out."], "structure": {"cell": {"a": 9.574, "c": 2.881}, "sites": [["Mg", "4g", 0.1777, 0.6777, 0], ["Rh", "2c", 0, 0.5, 0.5], ["Rh", "8j", 0.0714, 0.225, 0.5], ["Pt", "2a", 0, 0, 0], ["B", "4g", 0.3771, 0.8771, 0]], "relaxed_in": "r²SCAN", "starting_structure": "a calculated one from the Alexandria database"}, "values": {"plasma_frequency_eV": 4.22, "rms_fermi_velocity_1e5_m_per_s": 3.54, "resistivity_times_mean_free_path_1e-16_ohm_m2": 11.1, "lowest_plasma_frequency_eV": 2.64, "highest_plasma_frequency_eV": 6.3, "resistivity_times_mean_free_path_along_best_axis_1e-16_ohm_m2": 5.67, "resistivity_times_mean_free_path_along_worst_axis_1e-16_ohm_m2": 21.5}, "ground_state": {"method": "r²SCAN", "program": "dft", "energy_above_hull_meV_per_atom": 23, "magnetic_order": "none"}, "notes_on_the_results": {"notes": ["The plasma frequency is 2.64 eV in the ab plane and 6.30 along c, with a root mean square of 4.22. On their own k-mesh, these sums have 0.72 states per eV and atom at the Fermi level.", "The resistivity times λ is 21.5 × 10⁻¹⁶ Ω m² in the ab plane and 5.67 along c, with a harmonic mean of 11.1."]}, "run_times": {"this_property": ["r²SCAN single point with band energies, 10 runs (20 atoms, 162 k-points): from 9 s (bands at 45 k-points) to 1.7 min (bands at 688 k-points) on 16 vCPUs, summing to 6.1 min.", "BoltzTraP2, band interpolation and Boltzmann transport, 5 runs (20 atoms): from 4 s (15 bands, 45 irreducible k-points) to 18 s (16 bands, 1,377 irreducible k-points) on 4 vCPUs (AMD EPYC), summing to 39 s.", "Together these used 1.7 vCPU-hours."]}}